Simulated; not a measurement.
{"material": "amorphous Sb₃₂Ge₂₅Ga₁₃S₃₀", "nominal_atomic_percent": {"Ga": 13.0, "Ge": 25.0, "S": 30.0, "Sb": 32.0}, "how_its_cells_were_made": "A learned potential (a NEP) cooled 6 melts of about 100 atoms (starting temperature 1200 K) at 0.7 K/ps, under 0.3 GPa, and another, PET-MAD, annealed them. VASP, in r²SCAN+rVV10 without spin, then relaxed each glass's atoms and volume at 0 K. The melts were cooled under a load, which was chosen to bring six trial glasses near their measured densities. So fast a quench leaves more disorder than a real glass has, and the composition may really crystallise or unmix.", "cell": "Number 5 of 6. One cell's values scatter about the glass's.", "atoms_in_the_cell": {"Ga": 13, "Ge": 24, "S": 29, "Sb": 31}, "structure": {"method": "A learned potential's quench, last relaxed in r²SCAN+rVV10 by our DFT code.", "cubic_cell_side_angstrom": 13.549, "positions_angstrom": {"Ga": [[6.72, 1.99, 7.91], [5.86, 12.83, 10.72], [10.02, 11.02, 4.62], [9.65, 9.71, 11.69], [6.01, 11.57, 7.32], [6.75, 7.64, 6.23], [11.11, 9.55, 1.55], [5.35, 10.26, 3.97], [9.63, 13.07, 13.14], [7.51, 9.41, 9.6], [1.09, 8.54, 11.07], [4.58, 4.53, 6.7], [7.96, 8.05, 2.81]], "Ge": [[11.59, 2.85, 6.79], [3.07, 10.34, 1.57], [8.23, 6.73, 12.15], [13.16, 10.2, 2.85], [12.97, 1.34, 8.17], [1.35, 7.74, 5.92], [11.19, 2.74, 11.65], [0.65, 11.6, 6.39], [13.36, 9.59, 5.31], [0.2, 3.55, 5.71], [7.12, 1.28, 1.7], [9.54, 13.0, 9.59], [0.01, 5.8, 6.65], [6.29, 4.37, 0.91], [5.05, 2.86, 11.28], [3.39, 6.37, 9.27], [2.26, 8.31, 0.32], [1.19, 13.5, 4.98], [8.46, 12.98, 5.14], [10.84, 7.4, 0.4], [2.57, 11.19, 7.94], [2.49, 11.75, 12.06], [12.63, 0.52, 3.79], [0.5, 3.87, 3.29]], "S": [[4.09, 12.47, 6.68], [4.53, 12.79, 12.57], [9.22, 0.28, 1.64], [7.44, 8.97, 11.94], [8.0, 12.64, 11.5], [0.14, 8.86, 13.13], [5.66, 10.83, 9.48], [8.74, 6.59, 1.08], [11.72, 12.03, 3.18], [2.8, 4.55, 8.11], [0.01, 9.23, 9.25], [6.51, 4.26, 7.82], [7.39, 7.52, 8.41], [10.55, 7.59, 11.67], [11.17, 0.46, 11.7], [8.04, 12.61, 7.43], [5.81, 8.65, 2.41], [5.15, 1.16, 9.58], [3.09, 10.31, 3.86], [10.73, 10.98, 13.21], [6.68, 9.93, 5.77], [4.72, 6.67, 5.77], [9.61, 10.3, 9.52], [8.12, 6.79, 4.65], [3.13, 9.49, 11.78], [4.15, 2.9, 5.18], [1.69, 6.37, 10.77], [9.1, 10.03, 2.64], [8.79, 1.81, 8.97]], "Sb": [[7.12, 3.41, 3.62], [13.43, 3.02, 10.23], [4.34, 2.46, 1.3], [10.83, 3.32, 0.83], [5.54, 10.88, 0.63], [8.97, 3.75, 10.49], [13.26, 1.96, 1.58], [2.46, 5.39, 13.54], [1.69, 12.99, 9.83], [10.1, 4.85, 7.75], [11.14, 6.41, 5.53], [5.68, 5.4, 10.49], [2.09, 7.42, 3.31], [10.99, 9.22, 6.41], [5.08, 6.38, 13.14], [12.97, 6.3, 2.93], [2.67, 0.27, 2.74], [11.96, 12.39, 7.65], [3.48, 8.47, 7.43], [2.7, 2.54, 12.55], [12.56, 5.59, 9.13], [5.52, 12.77, 2.87], [12.62, 5.48, 0.21], [6.08, 1.23, 5.41], [10.39, 1.38, 4.97], [1.76, 1.73, 6.87], [12.86, 11.41, 10.18], [7.32, 2.58, 12.73], [3.01, 4.65, 2.84], [1.11, 11.99, 1.0], [9.95, 3.84, 3.65]]}}, "density": {"method": "The volume that VASP's r²SCAN+rVV10 gave after the learned potential's quench.", "known_error": "It was about 4% under the measured density in 32 chalcogenide glasses and films.", "g_per_cm3": 4.91}, "thermal_conductivity": {"method": "Calculated by the harmonic theory of Allen and Feldman, in r²SCAN+rVV10 without spin, by our plane-wave PAW DFT code. That relaxed the cell's atoms again at its volume, to 0.003 eV/Å, and found its force constants by perturbation theory, at 420 eV and Γ. They were interpolated to 4×4×4 wavevectors. The long-ranged forces of the Born charges are left out in this cell, where the filled and empty levels at that k-point, which may be a defect's, lie within 0.5 eV, and the levels there are smeared by 0.05 eV. A mode's diffusivity sums its couplings to the others by the heat flux, and we gave that sum's delta function a Gaussian's standard deviation of 0.48 meV, which is four spacings of the lower half of the modes. The modes have Bose–Einstein statistics, and the structure is frozen at every temperature. Anharmonicity, the long free paths of sound waves, any electrons' heat and a film's interfaces are left out.", "known_error": "It usually reads low, and it failed its check on changes. For about 35 chalcogenide glasses and films at room temperature, it gave a median of about 0.75 of the measured value, and 0.6 to 1.15 for eight in ten. Most bulk selenides read about 0.7, as did Ge₂Sb₂Te₅, the best-measured film, while one laboratory's films and two Te-rich glasses mostly read high. It followed the changes among bulk Ge–Ga–Se glasses, but among like tellurides it did worse than assuming none. Other temperatures are unchecked, and many such glasses soften or crystallise below 600 K.", "at_300_k_w_per_m_k": 0.197, "along_x_y_and_z_at_300_k_w_per_m_k": [0.168, 0.201, 0.222], "by_temperature_w_per_m_k": {"100 K": 0.174, "150 K": 0.187, "200 K": 0.193, "250 K": 0.196, "300 K": 0.197, "400 K": 0.199, "500 K": 0.2, "600 K": 0.2}}, "run_times": ["r²SCAN+rVV10 relaxation, perturbation theory and Allen–Feldman sums in our DFT code (97 atoms): 2,430 s on 16 vCPUs (AMD EPYC)."]}